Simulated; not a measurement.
{"formula": "ZrTi3Sb2As2", "space_group": "P3m1", "property": "Mössbauer parameters", "of": {"nucleus": "121Sb"}, "method": {"name": "r²SCAN", "program": "dft", "known_error": "In our tests its isomer shifts missed 16 measured ones by 0.5 mm/s on average, and its quadrupole couplings missed 83 measured ones of various elements, three of them Sb's, by 10% in the median."}, "notes": ["The parameters are for atoms at rest. Velocities are for the γ ray of 37.13 keV. The coupling is eQVzz, for the ground level's tabulated quadrupole moment Q of −543 mb (Stone, IAEA, INDC(NDS)-0833, 2021). A site's number counts its element's sites in the structure's order.", "The isomer shift is against InSb, from the density at the nucleus by a straight line that is fitted to the measured shifts of 16 sites. In our tests that line put InSb itself at +0.47 mm/s, and not at zero. How well it ranks similar crystals hasn't been tested.", "Spin–orbit coupling is left out, which can move the gradients at and beside Sb. In our tests it moved some heavy elements' by next to nothing, and Bi's in Bi₂Se₃ by over half."], "values": {"sites": {"Sb1": {"isomer_shift_mm_per_s": 1.06, "quadrupole_coupling_mm_per_s": 2.59, "Vzz_1e21_V_per_m2": -5.9, "asymmetry": 0, "Vzz_axis": "along c"}, "Sb2": {"isomer_shift_mm_per_s": 1.22, "quadrupole_coupling_mm_per_s": 2.27, "Vzz_1e21_V_per_m2": -5.17, "asymmetry": 0, "Vzz_axis": "along c"}}, "mean_isomer_shift_mm_per_s": 1.14}, "structure": {"cell": {"a": 3.797, "c": 12.772}, "sites": [["Zr", "1a", 0, 0, 0], ["Ti", "1a", 0, 0, 0.293], ["Ti", "1b", "1/3", "2/3", 0.4993], ["Ti", "1b", "1/3", "2/3", 0.7793], ["Sb", "1a", 0, 0, 0.6391], ["Sb", "1b", "1/3", "2/3", 0.154], ["As", "1c", "2/3", "1/3", 0.3962], ["As", "1c", "2/3", "1/3", 0.8802]], "relaxed_in": "r²SCAN", "starting_structure": "a calculated one from the Open Quantum Materials Database"}, "ground_state": {"method": "r²SCAN", "program": "dft", "energy_above_hull_meV_per_atom": 6, "magnetic_order": "none"}, "notes_on_the_results": {"notes": ["By Löwdin's projections, Sb1's valence shell holds 1.61 s and 3.77 p electrons, of which the p orbital along the axis of Vzz holds 1.30 electrons, and the two across it 1.23 each on average; Sb2's valence shell holds 1.57 s and 3.75 p electrons, of which the p orbital along the axis of Vzz holds 1.30 electrons, and the two across it 1.23 each on average. These counts move charge from anions to cations, so they compare only between sites with like neighbours, and to about 0.03 electron. In our tests an imbalance of under 0.2 electron followed the gradient poorly. In a few test crystals an s electron was worth about −19 mm/s of shift, and a p electron +1."]}, "run_times": {"this_property": ["r²SCAN single point with electric field gradients, 2 runs (8 atoms): 16 s (1,445 k-points) and 30 s (3,388 k-points) on 16 vCPUs (AMD EPYC).", "r²SCAN single point (8 atoms, 676 k-points): 32 s on 4 vCPUs (AMD EPYC).", "Together these used 14 vCPU-minutes."]}}